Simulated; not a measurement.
{"formula": "La4BiTe3", "space_group": "Cmmm", "property": "plasma frequency and Fermi velocity", "method": {"name": "r²SCAN+rVV10", "program": "The DFT code and BoltzTraP2 26.3.1", "known_error": "In our tests on 28 metals, its plasma frequencies missed the measured ones by 13% in the median and were mostly too high, most of all in the magnets Fe and FeSn, at 1.7 and 2.6 times the measured."}, "notes": ["BoltzTraP2 interpolated the bands from 6465 irreducible k-points. The sums over the Fermi surface are at 300 K, without spin–orbit coupling. The plasma frequency is Drude's, unscreened. All electrons are taken to have one mean free path λ, which isn't calculated. Correlations that make electrons heavier are left out."], "values": {"plasma_frequency_eV": 3.97, "rms_fermi_velocity_1e5_m_per_s": 6.03, "resistivity_times_mean_free_path_1e-16_ohm_m2": 19.6, "lowest_plasma_frequency_eV": 3.96, "highest_plasma_frequency_eV": 3.99, "resistivity_times_mean_free_path_along_best_axis_1e-16_ohm_m2": 19.4, "resistivity_times_mean_free_path_along_worst_axis_1e-16_ohm_m2": 19.9}, "structure": {"cell": {"a": 9.19, "b": 13.008, "c": 4.602}, "sites": [["La", "4g", 0.25, 0, 0], ["La", "4j", 0, 0.25, 0.5], ["Bi", "2c", 0.5, 0, 0.5], ["Te", "2d", 0, 0, 0.5], ["Te", "4e", 0.25, 0.25, 0]], "relaxed_in": "r²SCAN+rVV10", "starting_structure": "a calculated one from the Alexandria database"}, "ground_state": {"method": "r²SCAN+rVV10", "program": "dft", "energy_above_hull_meV_per_atom": 1, "magnetic_order": "none"}, "notes_on_the_results": {"notes": ["The plasma frequency is 3.99 eV along b, 3.96 along a and 3.96 along c, with a root mean square of 3.97. On their own k-mesh, these sums have 0.57 states per eV and atom at the Fermi level.", "The resistivity times λ is 19.4 × 10⁻¹⁶ Ω m² along b, 19.5 along a and 19.9 along c, with a harmonic mean of 19.6."]}, "run_times": {"this_property": ["r²SCAN+rVV10 single point with band energies, 15 runs (8 atoms, 180 k-points): from 11 s (bands at 54 k-points) to 66 s (bands at 1,616 k-points) on 16 vCPUs (AMD EPYC), summing to 8.2 min.", "BoltzTraP2, band interpolation and Boltzmann transport, 5 runs (8 atoms, 5 bands): from 4 s (54 irreducible k-points) to 33 s (2,289 irreducible k-points) on 4 vCPUs (AMD EPYC), summing to 54 s.", "BoltzTraP2, band interpolation and Boltzmann transport (8 atoms, 5 bands, 6,465 irreducible k-points): 2.4 min on 32 vCPUs (AMD EPYC).", "Together these used 3.5 vCPU-hours."]}}